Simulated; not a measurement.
{"formula": "Sc8C3S4F", "space_group": "R-3m", "property": "Bader charges", "method": {"name": "r²SCAN, with Bader's analysis of the density", "program": "our DFT code", "known_error": "In our tests on over 100 crystals, our DFT code's and VASP's mean charges of an element differed by 0.01 e in the median, and by about 0.3 e at most, in perchlorates, where our DFT code's match a calculation with all the electrons."}, "notes": ["Sites are numbered by element in the order of the structure's list, and are given only where an element's atoms differ by 0.05 e or more.", "A Bader charge is not an oxidation state: in a salt it's usually smaller, and in an alloy it also counts how the atoms share the space.", "Our own script averages the atoms' charges, and gives any maximum of the density on a bond between two like atoms of a non-metal or metalloid to those atoms.", "Electrons between the atoms, as in an electride, count as an atom's unless the density has a maximum there."], "structure": {"cell": {"a": 6.938, "c": 17.52}, "sites": [["Sc", "6c", 0, 0, 0.2364], ["Sc", "18h", 0.156, 0.844, 0.0951], ["C", "9d", 0.5, 0, 0.5], ["S", "3a", 0, 0, 0], ["S", "9e", 0.5, 0, 0], ["F", "3b", 0, 0, 0.5]], "relaxed_in": "r²SCAN", "starting_structure": "a calculated one from the Alexandria database"}, "values": {"mean_charges_e": {"Sc": 1.7, "C": -2.26, "S": -1.48, "F": -0.92}, "charges_of_unlike_sites_e": {"Sc1": 1.75, "Sc2": 1.69}, "mean_basin_volumes_Å3": {"Sc": 10.2, "C": 18.4, "S": 23.5, "F": 13.2}}, "ground_state": {"method": "r²SCAN", "program": "our DFT code", "energy_above_hull_meV_per_atom": 45, "magnetic_order": "none"}, "run_times": {"this_property": ["Our DFT code, r²SCAN single point with Bader charges (16 atoms, 1,024 k-points): 21 s on 16 vCPUs (AMD EPYC)."]}}